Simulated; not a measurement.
{"material": "monolayer MoSe₂ on Cu(110)", "family": "contacts to monolayer semiconductors", "design": {"channel": "MoSe2", "contact": "Cu", "face": "(110)"}, "system": "monolayer MoSe₂ on Cu(110)", "channel": "MoSe₂", "contact": "Cu", "contact_structure": "fcc", "contact_face": "(110)", "method": "One unstrained sheet on a slab of the contact, relaxed in r²SCAN+rVV10 by our DFT code, with 0.1 eV of Gaussian smearing, from a structure that the learned potential PET-MAD had chosen and relaxed. The Fermi level and the electrostatic potential are from r²SCAN+rVV10 single points in our DFT code. The work of separation is from r²SCAN+rVV10 single points on the whole and its two parts, in our DFT code. The free sheet's HSE06 band edges, from our DFT code, with corrections for spin–orbit coupling and the k-mesh from r²SCAN+rVV10 in VASP 6.6.1 (our patched build), are placed by the electrostatic potential at the sheet's innermost atoms. The values are the cells' weighted mean. The sheet can shift the work function even of this contact's underside, so that is taken from a single point on each bare slab, with the contact's atoms left in place, in r²SCAN+rVV10 in our DFT code. The change in the vacuum level is counted from that bare underside too, so it includes any change that the sheet makes by moving the contact's top atoms.", "check_against_measurements": {"summary": "Against published spectra of 18 monolayers on clean conductors (such as those of Bruix et al.), hole barriers were 0.20 eV off (root mean square, and 0.64 at worst), and the change from one channel to another 0.13 eV off, while three monolayer transistors' electron barriers (Xing et al. and Liu et al.) were 0.16 to 0.63 eV under the calculated ones. The change from one contact to another is much less sure: in those spectra it was 0.23 eV off, no better than predicting no change (0.20), and in devices, mostly of thicker flakes that were calculated as one sheet, it was 0.34 eV off against 0.42, a gain that rests on one laboratory's series, with only 5 of 14 large calculated changes measured at half their size or more. One more measured contact gave no result, as its relaxation didn't settle. A later comparison, with one spectrum each of MoSSe, WSSe, PtTe₂, phosphorene, arsenene and PbI₂ (such as that of Sakano et al.), was worse: their hole barriers were 0.38 eV off (0.73 for phosphorene), and a change of channel 0.41 eV, against 0.73 for predicting none. Beyond those, only the dichalcogenides of Mo and W, PtSe₂, InSe and GaSe were compared. The other properties, the metallic compounds and most of the other contacts weren't.", "properties": {"electron barrier": {"bar": "missed, with an error of 0.23 eV in a change of contact in spectra, against 0.20 for predicting no change, though it met the bar in devices and, over all the spectra, for a change of channel", "least_change_taken_as_resolved": "0.45 eV"}, "hole barrier": {"bar": "missed, with an error of 0.23 eV in a change of contact in spectra, against 0.20 for predicting no change, though it met the bar in devices and, over all the spectra, for a change of channel", "least_change_taken_as_resolved": "0.45 eV"}}, "failed": {"a barrier's change between two contacts, against spectra": "an error in a change of 0.23 eV, against a bar of 0.40 and 0.20 for predicting no change, though it beat that against devices"}}, "limits": "This is an ideal, clean and static contact to an undoped sheet, unlike a metal that is evaporated straight onto one. The free sheet's edges are moved rigidly, which leaves out the contact's screening of the gap and the mixing of their states. Barriers read from transistors can be far lower. Only pure Fe, Co and Ni have spin, and no charge density wave is looked for, though a contact's free top layer can relax into one. A thin slab's work function and the change in its vacuum level swing with its thickness, and the sheet can settle differently on each slab. Here the two slabs' changes are 0.27 eV apart (6.0% of the work function).", "caution": "Some of these results are doubtful; see the notes after them.", "definitions": "The electron barrier is the sheet's conduction edge less the Fermi level, and the hole barrier the Fermi level less its valence edge. The spacing is between the two facing planes of atoms. The work of separation parts the two without letting either relax.", "free_sheet": {"structure": "2H", "lattice_A": [3.304, 3.304], "ionisation_energy_eV": 5.622, "electron_affinity_eV": 3.817}, "values": {"electron_barrier_eV": 0.593, "hole_barrier_eV": 1.212, "work_function_of_slab_underside_eV": 4.495, "vacuum_level_change_on_adding_sheet_eV": -0.093, "rigid_work_of_separation_J_per_m2": 0.993, "spacing_between_outer_planes_A": 2.29}, "cells": [{"contact_thickness": "7 planes", "contact_strains": [0.004, -0.0251], "area_A2": 122.88, "weight": 0.5, "values": {"electron_barrier_eV": 0.646, "hole_barrier_eV": 1.159, "work_function_of_slab_underside_eV": 4.414, "vacuum_level_change_on_adding_sheet_eV": 0.043, "rigid_work_of_separation_J_per_m2": 0.999, "spacing_between_outer_planes_A": 2.305}, "largest_force_eV_per_A": 0.018, "structure_from_learned_potential": {"cell_A": [[-1.652, 8.583, 0.0], [-13.215, -5.722, 0.0], [0.0, 0.0, 27.145]], "symbols": ["Mo", "Se", "Se", "Mo", "Se", "Se", "Mo", "Se", "Se", "Mo", "Se", "Se", "Mo", "Se", "Se", "Mo", "Se", "Se", "Mo", "Se", "Se", "Mo", "Se", "Se", "Mo", "Se", "Se", "Mo", "Se", "Se", "Mo", "Se", "Se", "Mo", "Se", "Se", "Mo", "Se", "Se", "Cu", "Cu", "Cu", "Cu", "Cu", "Cu", "Cu", "Cu", "Cu", "Cu", "Cu", "Cu", "Cu", "Cu", "Cu", "Cu", "Cu", "Cu", "Cu", "Cu", "Cu", "Cu", "Cu", "Cu", "Cu", "Cu", "Cu", "Cu", "Cu", "Cu", "Cu", "Cu", "Cu", "Cu", "Cu", "Cu", "Cu", "Cu", "Cu", "Cu", "Cu", "Cu", "Cu", "Cu", "Cu", "Cu", "Cu", "Cu", "Cu", "Cu", "Cu", "Cu", "Cu", "Cu", "Cu", "Cu", "Cu", "Cu", "Cu", "Cu", "Cu", "Cu", "Cu", "Cu", "Cu", "Cu", "Cu", "Cu", "Cu", "Cu", "Cu", "Cu", "Cu", "Cu", "Cu", "Cu", "Cu", "Cu", "Cu", "Cu", "Cu", "Cu", "Cu", "Cu", "Cu", "Cu", "Cu", "Cu", "Cu", "Cu", "Cu", "Cu", "Cu", "Cu", "Cu", "Cu", "Cu", "Cu"], "positions_A": [[-13.424, 4.294, 18.467], [-13.429, 6.207, 20.134], [-13.432, 6.207, 16.846], [-15.081, 7.176, 18.477], [-15.087, 9.076, 20.144], [-15.073, 9.088, 16.806], [-10.134, 4.302, 18.475], [-10.123, 6.209, 20.132], [-10.152, 6.198, 16.804], [-11.777, 7.161, 18.466], [-11.772, 9.075, 20.131], [-11.784, 9.076, 16.836], [-13.436, 10.033, 18.482], [-13.429, 11.934, 20.145], [-13.44, 11.936, 16.805], [-8.481, 7.156, 18.46], [-8.476, 9.068, 20.115], [-8.499, 9.047, 16.794], [-10.129, 10.031, 18.458], [-10.118, 11.938, 20.12], [-10.127, 11.945, 16.802], [-5.167, 7.17, 18.45], [-5.173, 9.068, 20.117], [-5.147, 9.09, 16.79], [-6.826, 10.014, 18.45], [-6.829, 11.926, 20.105], [-6.828, 11.901, 16.779], [-8.475, 12.894, 18.447], [-8.469, 14.793, 20.111], [-8.462, 14.814, 16.778], [-1.861, 7.152, 18.46], [-1.87, 9.062, 20.126], [-1.86, 9.059, 16.83], [-3.515, 10.034, 18.466], [-3.525, 11.934, 20.132], [-3.496, 11.949, 16.805], [-5.169, 12.872, 18.452], [-5.177, 14.783, 20.112], [-5.162, 14.768, 16.797], [-0.01, 0.035, 14.496], [-0.858, 4.299, 14.547], [-2.278, 1.028, 14.53], [-3.083, 5.365, 14.518], [-4.488, 2.072, 14.527], [-5.88, -1.241, 14.525], [-5.32, 6.341, 14.519], [-6.702, 3.076, 14.521], [-8.098, -0.197, 14.533], [-9.525, -3.472, 14.553], [-8.937, 4.059, 14.511], [-10.361, 0.806, 14.494], [-11.795, -2.443, 14.486], [-12.626, 1.844, 14.556], [-11.372, -4.59, 13.294], [-12.217, -0.3, 13.295], [-0.421, 2.161, 13.29], [-1.234, 6.452, 13.295], [-2.657, 3.184, 13.295], [-4.074, -0.091, 13.286], [-3.484, 7.48, 13.283], [-4.889, 4.206, 13.284], [-6.3, 0.923, 13.291], [-7.718, -2.353, 13.296], [-7.134, 5.211, 13.28], [-8.54, 1.939, 13.282], [-9.953, -1.327, 13.291], [-10.793, 2.964, 13.298], [-9.557, -3.474, 12.031], [-10.383, 0.817, 12.031], [-11.799, -2.452, 12.031], [-12.625, 1.839, 12.031], [-14.041, -1.43, 12.031], [-2.242, 1.022, 12.031], [-14.866, 2.861, 12.031], [-3.068, 5.313, 12.031], [-4.484, 2.044, 12.031], [-5.899, -1.226, 12.031], [-5.31, 6.335, 12.031], [-6.725, 3.065, 12.031], [-8.141, -0.204, 12.031], [-8.967, 4.087, 12.031], [-7.728, -2.35, 10.732], [-8.554, 1.941, 10.732], [-9.97, -1.328, 10.732], [-10.796, 2.963, 10.732], [-12.212, -0.306, 10.732], [-13.628, -3.576, 10.732], [-11.386, -4.598, 10.732], [-14.454, 0.715, 10.732], [-2.655, 3.168, 10.732], [-4.071, -0.102, 10.732], [-3.481, 7.459, 10.732], [-4.896, 4.189, 10.732], [-6.312, 0.92, 10.732], [-7.138, 5.211, 10.732], [-5.899, -1.226, 9.483], [-6.725, 3.065, 9.483], [-8.141, -0.204, 9.483], [-8.967, 4.087, 9.483], [-10.383, 0.817, 9.483], [-11.799, -2.452, 9.483], [-9.557, -3.474, 9.483], [-12.625, 1.839, 9.483], [-0.826, 4.292, 9.483], [-2.242, 1.022, 9.483], [-1.652, 8.583, 9.483], [-3.068, 5.313, 9.483], [-4.484, 2.044, 9.483], [-5.31, 6.335, 9.483], [-4.071, -0.102, 8.153], [-4.896, 4.189, 8.153], [-6.312, 0.92, 8.153], [-7.138, 5.211, 8.153], [-8.554, 1.941, 8.153], [-9.97, -1.328, 8.153], [-7.728, -2.35, 8.153], [-10.796, 2.963, 8.153], [-12.212, -0.306, 8.153], [-13.628, -3.576, 8.153], [-11.386, -4.598, 8.153], [-14.454, 0.715, 8.153], [-2.655, 3.168, 8.153], [-3.481, 7.459, 8.153], [-2.242, 1.022, 7.0], [-3.068, 5.313, 7.0], [-4.484, 2.044, 7.0], [-5.31, 6.335, 7.0], [-6.725, 3.065, 7.0], [-8.141, -0.204, 7.0], [-5.899, -1.226, 7.0], [-8.967, 4.087, 7.0], [-10.383, 0.817, 7.0], [-11.799, -2.452, 7.0], [-9.557, -3.474, 7.0], [-12.625, 1.839, 7.0], [-0.826, 4.292, 7.0], [0.0, 0.0, 7.0]]}, "structure_after_dft": {"cell_A": [[-1.652, 8.583, 0.0], [-13.215, -5.722, 0.0], [0.0, 0.0, 27.145]], "symbols": ["Mo", "Se", "Se", "Mo", "Se", "Se", "Mo", "Se", "Se", "Mo", "Se", "Se", "Mo", "Se", "Se", "Mo", "Se", "Se", "Mo", "Se", "Se", "Mo", "Se", "Se", "Mo", "Se", "Se", "Mo", "Se", "Se", "Mo", "Se", "Se", "Mo", "Se", "Se", "Mo", "Se", "Se", "Cu", "Cu", "Cu", "Cu", "Cu", "Cu", "Cu", "Cu", "Cu", "Cu", "Cu", "Cu", "Cu", "Cu", "Cu", "Cu", "Cu", "Cu", "Cu", "Cu", "Cu", "Cu", "Cu", "Cu", "Cu", "Cu", "Cu", "Cu", "Cu", "Cu", "Cu", "Cu", "Cu", "Cu", "Cu", "Cu", "Cu", "Cu", "Cu", "Cu", "Cu", "Cu", "Cu", "Cu", "Cu", "Cu", "Cu", "Cu", "Cu", "Cu", "Cu", "Cu", "Cu", "Cu", "Cu", "Cu", "Cu", "Cu", "Cu", "Cu", "Cu", "Cu", "Cu", "Cu", "Cu", "Cu", "Cu", "Cu", "Cu", "Cu", "Cu", "Cu", "Cu", "Cu", "Cu", "Cu", "Cu", "Cu", "Cu", "Cu", "Cu", "Cu", "Cu", "Cu", "Cu", "Cu", "Cu", "Cu", "Cu", "Cu", "Cu", "Cu", "Cu", "Cu", "Cu", "Cu", "Cu", "Cu"], "positions_A": [[-13.412, 4.294, 18.535], [-13.426, 6.218, 20.183], [-13.421, 6.211, 16.879], [-15.074, 7.19, 18.527], [-15.086, 9.081, 20.196], [-15.052, 9.099, 16.84], [-10.138, 4.312, 18.522], [-10.103, 6.219, 20.17], [-10.176, 6.193, 16.816], [-11.766, 7.166, 18.526], [-11.752, 9.088, 20.173], [-11.798, 9.086, 16.865], [-13.434, 10.046, 18.547], [-13.418, 11.946, 20.205], [-13.442, 11.937, 16.847], [-8.489, 7.156, 18.469], [-8.458, 9.064, 20.12], [-8.524, 9.044, 16.771], [-10.117, 10.035, 18.489], [-10.092, 11.951, 20.134], [-10.147, 11.955, 16.81], [-5.154, 7.178, 18.444], [-5.172, 9.073, 20.105], [-5.123, 9.099, 16.766], [-6.828, 10.003, 18.439], [-6.827, 11.912, 20.094], [-6.824, 11.899, 16.747], [-8.461, 12.899, 18.446], [-8.456, 14.802, 20.098], [-8.463, 14.821, 16.755], [-1.849, 7.146, 18.506], [-1.882, 9.064, 20.159], [-1.83, 9.058, 16.849], [-3.502, 10.046, 18.482], [-3.53, 11.937, 20.15], [-3.464, 11.964, 16.806], [-5.162, 12.861, 18.459], [-5.19, 14.773, 20.116], [-5.133, 14.768, 16.791], [-0.017, 0.035, 14.496], [-0.87, 4.283, 14.523], [-2.291, 1.013, 14.506], [-3.085, 5.366, 14.498], [-4.488, 2.076, 14.511], [-5.883, -1.25, 14.506], [-5.33, 6.322, 14.497], [-6.707, 3.059, 14.494], [-8.098, -0.203, 14.504], [-9.529, -3.468, 14.525], [-8.942, 4.048, 14.496], [-10.363, 0.791, 14.496], [-11.798, -2.449, 14.499], [-12.636, 1.836, 14.534], [-11.376, -4.595, 13.285], [-12.222, -0.311, 13.294], [-0.427, 2.153, 13.282], [-1.24, 6.447, 13.286], [-2.666, 3.176, 13.282], [-4.084, -0.102, 13.275], [-3.492, 7.476, 13.271], [-4.895, 4.202, 13.269], [-6.299, 0.918, 13.279], [-7.718, -2.361, 13.289], [-7.141, 5.198, 13.263], [-8.545, 1.928, 13.264], [-9.956, -1.333, 13.275], [-10.797, 2.952, 13.298], [-9.557, -3.474, 12.012], [-10.383, 0.817, 12.012], [-11.799, -2.452, 12.012], [-12.625, 1.839, 12.012], [-14.041, -1.43, 12.012], [-2.242, 1.022, 12.012], [-14.866, 2.861, 12.012], [-3.068, 5.313, 12.012], [-4.484, 2.044, 12.012], [-5.899, -1.226, 12.012], [-5.31, 6.335, 12.012], [-6.725, 3.065, 12.012], [-8.141, -0.204, 12.012], [-8.967, 4.087, 12.012], [-7.728, -2.35, 10.726], [-8.554, 1.941, 10.726], [-9.97, -1.328, 10.726], [-10.796, 2.963, 10.726], [-12.212, -0.306, 10.726], [-13.628, -3.576, 10.726], [-11.386, -4.598, 10.726], [-14.454, 0.715, 10.726], [-2.655, 3.168, 10.726], [-4.071, -0.102, 10.726], [-3.481, 7.459, 10.726], [-4.896, 4.189, 10.726], [-6.312, 0.92, 10.726], [-7.138, 5.211, 10.726], [-5.899, -1.226, 9.484], [-6.725, 3.065, 9.484], [-8.141, -0.204, 9.484], [-8.967, 4.087, 9.484], [-10.383, 0.817, 9.484], [-11.799, -2.452, 9.484], [-9.557, -3.474, 9.484], [-12.625, 1.839, 9.484], [-0.826, 4.292, 9.484], [-2.242, 1.022, 9.484], [-1.652, 8.583, 9.484], [-3.068, 5.313, 9.484], [-4.484, 2.044, 9.484], [-5.31, 6.335, 9.484], [-4.071, -0.102, 8.156], [-4.896, 4.189, 8.156], [-6.312, 0.92, 8.156], [-7.138, 5.211, 8.156], [-8.554, 1.941, 8.156], [-9.97, -1.328, 8.156], [-7.728, -2.35, 8.156], [-10.796, 2.963, 8.156], [-12.212, -0.306, 8.156], [-13.628, -3.576, 8.156], [-11.386, -4.598, 8.156], [-14.454, 0.715, 8.156], [-2.655, 3.168, 8.156], [-3.481, 7.459, 8.156], [-2.242, 1.022, 7.002], [-3.068, 5.313, 7.002], [-4.484, 2.044, 7.002], [-5.31, 6.335, 7.002], [-6.725, 3.065, 7.002], [-8.141, -0.204, 7.002], [-5.899, -1.226, 7.002], [-8.967, 4.087, 7.002], [-10.383, 0.817, 7.002], [-11.799, -2.452, 7.002], [-9.557, -3.474, 7.002], [-12.625, 1.839, 7.002], [-0.826, 4.292, 7.002], [0.0, 0.0, 7.002]]}}, {"contact_thickness": "8 planes", "contact_strains": [0.004, -0.0251], "area_A2": 122.88, "weight": 0.5, "values": {"electron_barrier_eV": 0.541, "hole_barrier_eV": 1.264, "work_function_of_slab_underside_eV": 4.575, "vacuum_level_change_on_adding_sheet_eV": -0.229, "rigid_work_of_separation_J_per_m2": 0.987, "spacing_between_outer_planes_A": 2.275}, "largest_force_eV_per_A": 0.014, "structure_from_learned_potential": {"cell_A": [[-1.652, 8.583, 0.0], [-13.215, -5.722, 0.0], [0.0, 0.0, 28.441]], "symbols": ["Mo", "Se", "Se", "Mo", "Se", "Se", "Mo", "Se", "Se", "Mo", "Se", "Se", "Mo", "Se", "Se", "Mo", "Se", "Se", "Mo", "Se", "Se", "Mo", "Se", "Se", "Mo", "Se", "Se", "Mo", "Se", "Se", "Mo", "Se", "Se", "Mo", "Se", "Se", "Mo", "Se", "Se", "Cu", "Cu", "Cu", "Cu", "Cu", "Cu", "Cu", "Cu", "Cu", "Cu", "Cu", "Cu", "Cu", "Cu", "Cu", "Cu", "Cu", "Cu", "Cu", "Cu", "Cu", "Cu", "Cu", "Cu", "Cu", "Cu", "Cu", "Cu", "Cu", "Cu", "Cu", "Cu", "Cu", "Cu", "Cu", "Cu", "Cu", "Cu", "Cu", "Cu", "Cu", "Cu", "Cu", "Cu", "Cu", "Cu", "Cu", "Cu", "Cu", "Cu", "Cu", "Cu", "Cu", "Cu", "Cu", "Cu", "Cu", "Cu", "Cu", "Cu", "Cu", "Cu", "Cu", "Cu", "Cu", "Cu", "Cu", "Cu", "Cu", "Cu", "Cu", "Cu", "Cu", "Cu", "Cu", "Cu", "Cu", "Cu", "Cu", "Cu", "Cu", "Cu", "Cu", "Cu", "Cu", "Cu", "Cu", "Cu", "Cu", "Cu", "Cu", "Cu", "Cu", "Cu", "Cu", "Cu", "Cu", "Cu", "Cu", "Cu", "Cu", "Cu", "Cu", "Cu", "Cu", "Cu", "Cu", "Cu", "Cu", "Cu", "Cu", "Cu"], "positions_A": [[-13.424, 4.295, 19.762], [-13.428, 6.207, 21.431], [-13.431, 6.207, 18.14], [-15.08, 7.175, 19.774], [-15.087, 9.076, 21.441], [-15.073, 9.088, 18.104], [-10.133, 4.302, 19.772], [-10.123, 6.209, 21.43], [-10.151, 6.198, 18.102], [-11.778, 7.162, 19.761], [-11.772, 9.074, 21.428], [-11.784, 9.076, 18.13], [-13.434, 10.032, 19.778], [-13.429, 11.934, 21.441], [-13.439, 11.936, 18.103], [-8.48, 7.157, 19.759], [-8.475, 9.069, 21.413], [-8.498, 9.048, 18.092], [-10.129, 10.031, 19.754], [-10.118, 11.938, 21.418], [-10.126, 11.945, 18.098], [-5.167, 7.17, 19.748], [-5.173, 9.069, 21.415], [-5.147, 9.09, 18.088], [-6.826, 10.015, 19.749], [-6.828, 11.927, 21.404], [-6.828, 11.902, 18.078], [-8.475, 12.894, 19.745], [-8.469, 14.793, 21.41], [-8.462, 14.814, 18.075], [-1.862, 7.153, 19.756], [-1.87, 9.062, 21.424], [-1.86, 9.059, 18.124], [-3.514, 10.034, 19.763], [-3.525, 11.934, 21.43], [-3.497, 11.949, 18.102], [-5.169, 12.874, 19.75], [-5.176, 14.784, 21.41], [-5.162, 14.768, 18.093], [-0.011, 0.032, 15.784], [-0.857, 4.298, 15.828], [-2.276, 1.026, 15.813], [-3.083, 5.362, 15.803], [-4.488, 2.07, 15.809], [-5.881, -1.241, 15.807], [-5.32, 6.34, 15.801], [-6.703, 3.074, 15.802], [-8.1, -0.198, 15.814], [-9.526, -3.473, 15.833], [-8.939, 4.059, 15.797], [-10.362, 0.805, 15.782], [-11.796, -2.445, 15.775], [-12.627, 1.842, 15.837], [-11.374, -4.591, 14.576], [-12.217, -0.301, 14.577], [-0.421, 2.159, 14.572], [-1.235, 6.451, 14.577], [-2.658, 3.182, 14.576], [-4.074, -0.093, 14.569], [-3.484, 7.478, 14.566], [-4.89, 4.204, 14.566], [-6.301, 0.922, 14.572], [-7.72, -2.354, 14.577], [-7.135, 5.21, 14.562], [-8.541, 1.938, 14.565], [-9.954, -1.328, 14.573], [-10.794, 2.963, 14.58], [-9.557, -3.474, 13.31], [-10.383, 0.817, 13.31], [-11.799, -2.452, 13.31], [-12.625, 1.839, 13.31], [-14.041, -1.43, 13.31], [-2.242, 1.022, 13.31], [-14.866, 2.861, 13.31], [-3.068, 5.313, 13.31], [-4.484, 2.044, 13.31], [-5.899, -1.226, 13.31], [-5.31, 6.335, 13.31], [-6.725, 3.065, 13.31], [-8.141, -0.204, 13.31], [-8.967, 4.087, 13.31], [-7.728, -2.35, 12.016], [-8.554, 1.941, 12.016], [-9.97, -1.328, 12.016], [-10.796, 2.963, 12.016], [-12.212, -0.306, 12.016], [-13.628, -3.576, 12.016], [-11.386, -4.598, 12.016], [-14.454, 0.715, 12.016], [-2.655, 3.168, 12.016], [-4.071, -0.102, 12.016], [-3.481, 7.459, 12.016], [-4.896, 4.189, 12.016], [-6.312, 0.92, 12.016], [-7.138, 5.211, 12.016], [-5.899, -1.226, 10.747], [-6.725, 3.065, 10.747], [-8.141, -0.204, 10.747], [-8.967, 4.087, 10.747], [-10.383, 0.817, 10.747], [-11.799, -2.452, 10.747], [-9.557, -3.474, 10.747], [-12.625, 1.839, 10.747], [-0.826, 4.292, 10.747], [-2.242, 1.022, 10.747], [-1.652, 8.583, 10.747], [-3.068, 5.313, 10.747], [-4.484, 2.044, 10.747], [-5.31, 6.335, 10.747], [-4.071, -0.102, 9.477], [-4.896, 4.189, 9.477], [-6.312, 0.92, 9.477], [-7.138, 5.211, 9.477], [-8.554, 1.941, 9.477], [-9.97, -1.328, 9.477], [-7.728, -2.35, 9.477], [-10.796, 2.963, 9.477], [-12.212, -0.306, 9.477], [-13.628, -3.576, 9.477], [-11.386, -4.598, 9.477], [-14.454, 0.715, 9.477], [-2.655, 3.168, 9.477], [-3.481, 7.459, 9.477], [-2.242, 1.022, 8.159], [-3.068, 5.313, 8.159], [-4.484, 2.044, 8.159], [-5.31, 6.335, 8.159], [-6.725, 3.065, 8.159], [-8.141, -0.204, 8.159], [-5.899, -1.226, 8.159], [-8.967, 4.087, 8.159], [-10.383, 0.817, 8.159], [-11.799, -2.452, 8.159], [-9.557, -3.474, 8.159], [-12.625, 1.839, 8.159], [-0.826, 4.292, 8.159], [0.0, 0.0, 8.159], [-0.413, 2.146, 7.0], [-1.239, 6.437, 7.0], [-2.655, 3.168, 7.0], [-3.481, 7.459, 7.0], [-4.896, 4.189, 7.0], [-6.312, 0.92, 7.0], [-4.071, -0.102, 7.0], [-7.138, 5.211, 7.0], [-8.554, 1.941, 7.0], [-9.97, -1.328, 7.0], [-7.728, -2.35, 7.0], [-10.796, 2.963, 7.0], [-12.212, -0.306, 7.0], [-11.386, -4.598, 7.0]]}, "structure_after_dft": {"cell_A": [[-1.652, 8.583, 0.0], [-13.215, -5.722, 0.0], [0.0, 0.0, 28.441]], "symbols": ["Mo", "Se", "Se", "Mo", "Se", "Se", "Mo", "Se", "Se", "Mo", "Se", "Se", "Mo", "Se", "Se", "Mo", "Se", "Se", "Mo", "Se", "Se", "Mo", "Se", "Se", "Mo", "Se", "Se", "Mo", "Se", "Se", "Mo", "Se", "Se", "Mo", "Se", "Se", "Mo", "Se", "Se", "Cu", "Cu", "Cu", "Cu", "Cu", "Cu", "Cu", "Cu", "Cu", "Cu", "Cu", "Cu", "Cu", "Cu", "Cu", "Cu", "Cu", "Cu", "Cu", "Cu", "Cu", "Cu", "Cu", "Cu", "Cu", "Cu", "Cu", "Cu", "Cu", "Cu", "Cu", "Cu", "Cu", "Cu", "Cu", "Cu", "Cu", "Cu", "Cu", "Cu", "Cu", "Cu", "Cu", "Cu", "Cu", "Cu", "Cu", "Cu", "Cu", "Cu", "Cu", "Cu", "Cu", "Cu", "Cu", "Cu", "Cu", "Cu", "Cu", "Cu", "Cu", "Cu", "Cu", "Cu", "Cu", "Cu", "Cu", "Cu", "Cu", "Cu", "Cu", "Cu", "Cu", "Cu", "Cu", "Cu", "Cu", "Cu", "Cu", "Cu", "Cu", "Cu", "Cu", "Cu", "Cu", "Cu", "Cu", "Cu", "Cu", "Cu", "Cu", "Cu", "Cu", "Cu", "Cu", "Cu", "Cu", "Cu", "Cu", "Cu", "Cu", "Cu", "Cu", "Cu", "Cu", "Cu", "Cu", "Cu", "Cu", "Cu", "Cu", "Cu"], "positions_A": [[-13.409, 4.295, 19.769], [-13.424, 6.22, 21.418], [-13.421, 6.212, 18.117], [-15.074, 7.192, 19.763], [-15.084, 9.083, 21.433], [-15.05, 9.102, 18.072], [-10.138, 4.315, 19.756], [-10.101, 6.222, 21.405], [-10.178, 6.195, 18.047], [-11.763, 7.166, 19.76], [-11.752, 9.09, 21.408], [-11.798, 9.088, 18.102], [-13.434, 10.049, 19.783], [-13.416, 11.949, 21.441], [-13.442, 11.939, 18.076], [-8.488, 7.158, 19.701], [-8.456, 9.066, 21.354], [-8.526, 9.048, 18.003], [-10.115, 10.036, 19.723], [-10.092, 11.952, 21.368], [-10.147, 11.958, 18.048], [-5.155, 7.179, 19.68], [-5.173, 9.075, 21.34], [-5.121, 9.1, 18.001], [-6.826, 10.005, 19.672], [-6.826, 11.912, 21.329], [-6.822, 11.902, 17.981], [-8.46, 12.9, 19.682], [-8.458, 14.804, 21.333], [-8.462, 14.822, 17.99], [-1.845, 7.147, 19.741], [-1.88, 9.066, 21.394], [-1.828, 9.059, 18.088], [-3.502, 10.048, 19.718], [-3.528, 11.938, 21.387], [-3.462, 11.966, 18.041], [-5.157, 12.862, 19.694], [-5.189, 14.774, 21.351], [-5.13, 14.769, 18.029], [-0.018, 0.039, 15.757], [-0.875, 4.286, 15.791], [-2.295, 1.019, 15.772], [-3.087, 5.371, 15.761], [-4.488, 2.078, 15.778], [-5.881, -1.253, 15.772], [-5.331, 6.326, 15.764], [-6.706, 3.055, 15.761], [-8.094, -0.208, 15.772], [-9.527, -3.471, 15.794], [-8.938, 4.044, 15.758], [-10.36, 0.788, 15.757], [-11.798, -2.449, 15.758], [-12.638, 1.836, 15.804], [-11.376, -4.595, 14.57], [-12.222, -0.31, 14.58], [-0.428, 2.156, 14.568], [-1.24, 6.448, 14.571], [-2.669, 3.179, 14.568], [-4.085, -0.101, 14.562], [-3.493, 7.479, 14.558], [-4.895, 4.203, 14.557], [-6.297, 0.916, 14.567], [-7.717, -2.364, 14.575], [-7.139, 5.197, 14.549], [-8.542, 1.926, 14.55], [-9.954, -1.334, 14.56], [-10.797, 2.95, 14.584], [-9.557, -3.474, 13.296], [-10.383, 0.817, 13.296], [-11.799, -2.452, 13.296], [-12.625, 1.839, 13.296], [-14.041, -1.43, 13.296], [-2.242, 1.022, 13.296], [-14.866, 2.861, 13.296], [-3.068, 5.313, 13.296], [-4.484, 2.044, 13.296], [-5.899, -1.226, 13.296], [-5.31, 6.335, 13.296], [-6.725, 3.065, 13.296], [-8.141, -0.204, 13.296], [-8.967, 4.087, 13.296], [-7.728, -2.35, 12.027], [-8.554, 1.941, 12.027], [-9.97, -1.328, 12.027], [-10.796, 2.963, 12.027], [-12.212, -0.306, 12.027], [-13.628, -3.576, 12.027], [-11.386, -4.598, 12.027], [-14.454, 0.715, 12.027], [-2.655, 3.168, 12.027], [-4.071, -0.102, 12.027], [-3.481, 7.459, 12.027], [-4.896, 4.189, 12.027], [-6.312, 0.92, 12.027], [-7.138, 5.211, 12.027], [-5.899, -1.226, 10.773], [-6.725, 3.065, 10.773], [-8.141, -0.204, 10.773], [-8.967, 4.087, 10.773], [-10.383, 0.817, 10.773], [-11.799, -2.452, 10.773], [-9.557, -3.474, 10.773], [-12.625, 1.839, 10.773], [-0.826, 4.292, 10.773], [-2.242, 1.022, 10.773], [-1.652, 8.583, 10.773], [-3.068, 5.313, 10.773], [-4.484, 2.044, 10.773], [-5.31, 6.335, 10.773], [-4.071, -0.102, 9.517], [-4.896, 4.189, 9.517], [-6.312, 0.92, 9.517], [-7.138, 5.211, 9.517], [-8.554, 1.941, 9.517], [-9.97, -1.328, 9.517], [-7.728, -2.35, 9.517], [-10.796, 2.963, 9.517], [-12.212, -0.306, 9.517], [-13.628, -3.576, 9.517], [-11.386, -4.598, 9.517], [-14.454, 0.715, 9.517], [-2.655, 3.168, 9.517], [-3.481, 7.459, 9.517], [-2.242, 1.022, 8.211], [-3.068, 5.313, 8.211], [-4.484, 2.044, 8.211], [-5.31, 6.335, 8.211], [-6.725, 3.065, 8.211], [-8.141, -0.204, 8.211], [-5.899, -1.226, 8.211], [-8.967, 4.087, 8.211], [-10.383, 0.817, 8.211], [-11.799, -2.452, 8.211], [-9.557, -3.474, 8.211], [-12.625, 1.839, 8.211], [-0.826, 4.292, 8.211], [0.0, 0.0, 8.211], [-0.413, 2.146, 7.061], [-1.239, 6.437, 7.061], [-2.655, 3.168, 7.061], [-3.481, 7.459, 7.061], [-4.896, 4.189, 7.061], [-6.312, 0.92, 7.061], [-4.071, -0.102, 7.061], [-7.138, 5.211, 7.061], [-8.554, 1.941, 7.061], [-9.97, -1.328, 7.061], [-7.728, -2.35, 7.061], [-10.796, 2.963, 7.061], [-12.212, -0.306, 7.061], [-11.386, -4.598, 7.061]]}}], "notes_on_the_results": {"notes": ["some of the sheet's atoms lie about a bond's length from the contact's, so mixed states may lie in its gap"]}, "run_times": ["starting structure from the learned potential PET-MAD, 2 runs (137 to 151 atoms): 214 to 221 s each on 16 vCPUs (AMD EPYC).", "r²SCAN+rVV10 relaxation in our DFT code, 2 runs (137 to 151 atoms): 890 to 2,976 s each on 60 vCPUs (AMD EPYC, Intel Xeon).", "r²SCAN+rVV10 single point in our DFT code, 2 runs (137 to 151 atoms): 303 to 346 s each on 60 vCPUs (AMD EPYC).", "r²SCAN+rVV10 single points on the whole and its two parts in our DFT code, 2 runs (137 to 151 atoms): 426 to 1,437 s each on 60 vCPUs (AMD EPYC, Intel Xeon).", "single point in r²SCAN+rVV10, in our DFT code, 2 runs (98 to 112 atoms): 125 to 160 s each on 16 vCPUs (AMD EPYC, Intel Xeon)."]}